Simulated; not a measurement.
{"formula": "MgCd2I6", "space_group": "C2/m", "property": "orbital make-up of the electronic states", "method": {"name": "r²SCAN+rVV10, with Löwdin's projections of the states", "program": "our DFT code", "known_error": "In our tests on 61 crystals, our DFT code and VASP agreed within 0.05 eV on a centre and 1 point on a share nine times in ten, but another choice of orbitals often changes a share by 10 to 60% of itself, and typically moves a centre by 0.1 eV, or by 0.3 for an early metal's d and 0.7 for a metal's p."}, "notes": ["Our DFT code projects the states on free atoms' orbitals, made orthogonal by Löwdin's method, and our own script averages over energy, so counts and shares are approximate.", "A shell's centre is the mean energy of the middle 80% of its filled states, over all its element's atoms, and its marks are the means around their 10% and 90% points. Its count includes its share of the bonds, so a formally empty shell has one too.", "In our tests against measurement (in arXiv:1505.05245 and arXiv:2007.11150), r²SCAN put the d states of Zn and Cd 1.6 to 3.2 eV too high.", "Energies are from the valence-band top, and states are counted down to −17 eV. A shell may have gaps between its marks, so its centre is a mean and needn't be a level. Weight in a distant band can pull a mark far out, and the centre too.", "The shares of the highest filled and the lowest empty state are means over any states that are degenerate with them. Those within 0.3 eV can differ, since a flatter band nearby can outweigh that state.", "These states are calculated without spin–orbit coupling, which would split I 5p.", "The remaining notes are on the crystal's structure and ground state.", "The gap of a halide in r²SCAN+rVV10 is typically 25 to 35% too narrow, by our tests.", "With spin–orbit coupling a gap in r²SCAN+rVV10 is usually too narrow, so it needn't be nearer the real one than the gap without."], "caution": "Some of these results are doubtful; see the notes after them.", "structure": {"cell": {"a": 18.419, "b": 4.216, "c": 8.462, "beta": 103.44}, "sites": [["Mg", "2a", 0, 0, 0], ["Cd", "4i", 0.3336, 0, 0.6674], ["I", "4i", 0.1637, 0, 0.0809], ["I", "4i", 0.1666, 0, 0.5828], ["I", "4i", 0.5008, 0, 0.7585]], "relaxed_in": "r²SCAN+rVV10", "starting_structure": "a calculated one from the Alexandria database"}, "values": {"filled_shells": {"Cd 4d": {"electrons_per_atom": 10.0, "centre_eV": -7.75, "lower_mark_eV": -7.9, "upper_mark_eV": -7.7}, "I 5p": {"electrons_per_atom": 5.6, "centre_eV": -1.54, "lower_mark_eV": -3.4, "upper_mark_eV": -0.3}}, "shares_within_0.3_eV_of_the_valence_band_top_percent": {"I 5p": 97, "Cd 4d": 2, "the rest": 1}, "shares_within_0.3_eV_of_the_conduction_band_bottom_percent": {"I 5p": 31, "the rest": 69}, "shares_of_the_highest_filled_state_percent": {"I 5p": 98, "Cd 4d": 2}, "shares_of_the_lowest_empty_state_percent": {"I 5p": 30, "the rest": 70}}, "ground_state": {"method": "r²SCAN+rVV10", "program": "our DFT code", "energy_above_hull_meV_per_atom": 3, "magnetic_order": "none"}, "notes_on_the_results": {"notes": ["The rest of the states lies in shells that aren't named, such as most elements' outer s, or in no orbital, as between the atoms. At the conduction-band bottom it is so large that the named shells are a poor description. Most metals' empty p shells aren't projected on, so their neighbours' counts and shares take in part of that weight."]}, "run_times": {"this_property": ["Our DFT code, r²SCAN+rVV10 single point with density of states (9 atoms, 108 k-points, 1,372-point k-mesh for the density of states): 94 s on 16 vCPUs (Intel Xeon)."]}}